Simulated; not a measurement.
{"formula": "ZnInF3", "space_group": "Cmcm", "property": "Seebeck coefficient against doping and temperature", "of": {"carriers": "electrons"}, "method": {"name": "Boltzmann equation at a constant relaxation time, on HSE06's bands with spin–orbit coupling, as our own script fitted them to its levels and r²SCAN's", "program": "The DFT code and BoltzTraP2 26.3.1", "known_error": "In our tests on 16 doped crystals with gaps under 1 eV in r²SCAN, it missed 66 measured coefficients by 20 μV/K in the median, and nine in ten by under 70."}, "notes": ["BoltzTraP2 interpolated the bands from 629 k-points that symmetry leaves distinct, and misses further points near the edges by about 5 meV.", "Each mass is that of one parabolic band with as many electrons and the same conductivity or Seebeck coefficient. Those are of the electrons alone, and count the undoped crystal's own among them.", "While one sign of carrier conducts, the coefficient depends on how the relaxation time changes with energy, and not on its length. The second set of values has scattering in proportion to the density of states, which in doped crystals missed measurements by more, nearly always falling short, and sometimes had the wrong sign.", "The highest power factor is sought among the dopings of 10¹⁷ to 10²¹ per cm³ that give the coefficient the carriers' own sign, and leave the Fermi level within 0.5 eV of the gap.", "Doping only moves the Fermi level in the static crystal's bands, which is crude at 10²¹ per cm³. Phonon drag and polarons are left out, and whether the crystal can be so doped or so heated isn't calculated."], "caution": "Some of these results are doubtful; see the notes after them.", "structure": {"cell": {"a": 3.033, "b": 12.036, "c": 7.933}, "sites": [["Zn", "4a", 0, 0, 0], ["In", "4c", 0, 0.2834, 0.25], ["F", "4c", 0, 0.9673, 0.25], ["F", "8f", 0, 0.3876, 0.514]], "relaxed_in": "r²SCAN+rVV10", "starting_structure": "a calculated one from the Alexandria database"}, "values": {"net_doping_per_cm3": [1e+18, 1e+19, 1e+20, 1e+21], "seebeck_coefficient_microvolt_per_K": {"300 K": [-625, -426, -226, -39], "600 K": [-516, -470, -272, -63], "900 K": [-57, -317, -291, -81]}, "seebeck_coefficient_with_scattering_by_density_of_states_microvolt_per_K": {"300 K": [-652, -453, -254, -44], "600 K": [-557, -497, -299, -81], "900 K": [-104, -356, -316, -100]}, "seebeck_coefficient_by_axis_microvolt_per_K": {"a": {"300 K": [-625, -426, -226, -39], "600 K": [-516, -470, -273, -64], "900 K": [-57, -317, -292, -81]}, "b": {"300 K": [-597, -398, -196, -15], "600 K": [-468, -420, -220, -23], "900 K": [-10, -259, -237, -40]}, "c": {"300 K": [-614, -416, -216, -12], "600 K": [-510, -447, -248, -31], "900 K": [-62, -301, -262, -48]}}, "conductivity_over_relaxation_time_1e18_per_ohm_m_s": {"300 K": [0.15, 1.5, 15, 170], "600 K": [0.19, 1.5, 15, 160], "900 K": [1.6, 2.2, 16, 160]}, "conductivity_over_relaxation_time_by_axis_1e18_per_ohm_m_s": {"a": {"300 K": [0.45, 4.5, 45, 490], "600 K": [0.56, 4.6, 46, 480], "900 K": [4.6, 6.5, 46, 470]}, "b": {"300 K": [0.0025, 0.025, 0.24, 0.79], "600 K": [0.0023, 0.018, 0.17, 0.82], "900 K": [0.015, 0.021, 0.14, 0.78]}, "c": {"300 K": [0.0059, 0.058, 0.57, 4.0], "600 K": [0.0063, 0.052, 0.51, 3.7], "900 K": [0.046, 0.066, 0.46, 3.4]}}, "undoped_seebeck_coefficient_microvolt_per_K": {"600 K": 9, "900 K": -12}, "undoped_seebeck_coefficient_with_scattering_by_density_of_states_microvolt_per_K": {"600 K": -51, "900 K": -58}, "undoped_seebeck_coefficient_by_axis_microvolt_per_K": {"a": {"600 K": 9, "900 K": -13}, "b": {"600 K": 30, "900 K": 31}, "c": {"600 K": -27, "900 K": -20}}, "undoped_conductivity_over_relaxation_time_1e18_per_ohm_m_s": {"600 K": 0.11, "900 K": 1.6}, "undoped_conductivity_over_relaxation_time_by_axis_1e18_per_ohm_m_s": {"a": {"600 K": 0.33, "900 K": 4.6}, "b": {"600 K": 0.0014, "900 K": 0.015}, "c": {"600 K": 0.0036, "900 K": 0.045}}, "undoped_carriers_of_each_sign_per_cm3": {"600 K": 3.6e+17, "900 K": 5.1e+18}, "fermi_level_above_the_conduction_band_bottom_eV": {"300 K": [-0.14, -0.08, -0.01, 0.16], "600 K": [-0.3, -0.19, -0.06, 0.17], "900 K": [-0.35, -0.29, -0.12, 0.17]}, "conductivity_mass_in_electron_masses": {"300 K": [0.18, 0.19, 0.19, 0.17], "600 K": [0.18, 0.18, 0.18, 0.17], "900 K": [0.18, 0.18, 0.18, 0.18]}, "seebeck_mass_in_electron_masses": {"300 K": [2.8, 2.7, 2.6, 1.3], "600 K": [2.0, 2.0, 1.9, 1.1], "900 K": [1.6, 1.6, 1.5, 0.94]}, "highest_power_factor_over_relaxation_time_1e10_W_per_m_K2_s": {"300 K": 82, "600 K": 140, "900 K": 180}, "doping_at_that_power_factor_per_cm3": {"300 K": 2e+20, "600 K": 3e+20, "900 K": 4e+20}, "seebeck_coefficient_at_that_power_factor_microvolt_per_K": {"300 K": -176, "600 K": -177, "900 K": -181}, "gap_of_these_bands_eV": 0.72}, "ground_state": {"method": "r²SCAN+rVV10", "program": "dft", "energy_above_hull_meV_per_atom": 62, "magnetic_order": "none"}, "notes_on_the_results": {"notes": ["The bands are r²SCAN's, corrected by a fit to HSE06's own levels at 47 k-points. Near the edges the fit misses a point that is left out of it by about 5 meV, on average.", "The bands have a gap of 0.72 eV, against a gap of 0.41 eV in r²SCAN with spin–orbit coupling.", "Within 0.3 eV of their bottom, the conduction bands have minima at a point near k = (0.5, 0.5, 0.35) (one valley). Here k is in the reciprocal axes of the conventional cell. Valleys with a barrier of under 15 meV between them count as one.", "The undoped crystal's own electrons and holes change the coefficient by 10 μV/K or more up to 10¹⁸ per cm³ at 600 K and up to 10¹⁹ at 900 K, and the second set's often at heavier doping and lower temperature too. Those values hang on the gap, and on giving electrons and holes the same relaxation time.", "The undoped values hang on the gap, and the coefficient above all on the assumption that electrons and holes have the same relaxation time. At 600 K the two sets disagree even in its sign, so the bands alone don't settle it. At 300 K the gap is too wide for the sums to give them.", "The values without an axis are for grains of all orientations side by side. It can conduct under 5% as well along b and along c as it does at best, so the coefficient there is of little use, and a few carriers of the other sign can set it.", "The remaining notes are on the crystal's structure and ground state.", "In r²SCAN+rVV10, a gap as narrow as this crystal's is often half the real one, or less."]}, "run_times": {"this_property": ["r²SCAN single point, 2 runs (10 atoms): 8 s (81 k-points) and 12 s (270 k-points) on 4 vCPUs (AMD EPYC).", "r²SCAN single point with band energies (10 atoms, 160 k-points, bands at 182 k-points): 8 s on 16 vCPUs (AMD EPYC).", "r²SCAN single point with band energies, 5 runs (10 atoms, 160 k-points): from 8 s (bands at 19 k-points) to 13 s (bands at 30 k-points) on 4 vCPUs (AMD EPYC), summing to 54 s.", "r²SCAN+SOC single point with band energies, 9 runs (10 atoms, 120 k-points): from 11 s (bands at 111 k-points) to 34 s (bands at 112 k-points) on 16 vCPUs, summing to 3.4 min.", "Gaussian-process model of a hybrid's correction to the bands, 3 runs: 1 s each on 4 vCPUs (AMD EPYC), summing to 3 s.", "HSE06+SOC single point with band energies, 2 runs (10 atoms, 48 k-points, light settings): 74 s (bands at 12 k-points) and 1.7 min (bands at 18 k-points) on 16 vCPUs (Intel Xeon).", "BoltzTraP2, band interpolation and Boltzmann transport (10 atoms, 4 bands, 629 irreducible k-points): 24 s on 4 vCPUs (AMD EPYC).", "BoltzTraP2, band interpolation and search for valleys (10 atoms, 4 bands, 629 irreducible k-points): 23 s on 4 vCPUs (AMD EPYC).", "Together these used 1.9 vCPU-hours."]}}